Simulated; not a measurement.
{"formula": "GdAuZn2", "space_group": "Cmcm", "property": "magnetic ground state among collinear orders", "method": {"name": "r²SCAN", "program": "dft", "known_error": "On compounds whose moments are Gd's in our tests, it told rightly whether a magnet has a net moment or is an antiferromagnet in 74 of 88, and gave a net moment to 14 of the 68 antiferromagnets. Its competing phases and elements may have used any of our builds. Put on one zero, their energies agreed within 0.13 meV per atom in nine of ten, but about one magnetic run in fifty ended in another state."}, "notes": ["The moments are spins alone, and a site's is that within a sphere whose radius is about 0.4 of its atom's shortest bond.", "The values with spin–orbit coupling rest on a further run, with no atom moved and the spins started along c. All the others leave it out.", "The polarisation is averaged over about 0.1 eV.", "r²SCAN can choose the wrong magnetic order in a metal."], "caution": "Some of these results are doubtful; see the notes after them.", "values": {"magnetic_order": "ferromagnetic", "kind_of_order_is_decided_in_this_method": true, "net_moment_μB_per_formula_unit": 7.65, "magnetisation_T": 1.17, "site_moments_μB": {"Gd": 7.17}, "spin_polarisation_at_fermi_level_percent": 6, "with_spin_orbit": {"sizes_of_spin_moments_μB": {"Gd": 7.12}, "net_spin_moment_μB_per_formula_unit": 7.52}, "without_it_on_the_same_k_points": {"sizes_of_spin_moments_μB": {"Gd": 7.16}, "net_spin_moment_μB_per_formula_unit": 7.58}, "list_of_orders": [{"order": "parallel spins", "energy_meV_per_magnetic_atom": 0}, {"order": "spins opposed in half of the Gd–Gd pairs at 3.82 Å, all at 4.51 Å and half at 5.49 Å", "energy_meV_per_magnetic_atom": 14.0}, {"order": "spins opposed in 1/4 of the Gd–Gd pairs at 3.82 Å, none at 4.51 Å and half at 5.49 Å", "energy_meV_per_magnetic_atom": 14.6}, {"order": "spins opposed in none of the Gd–Gd pairs at 3.82 Å, all at 4.51 Å and half at 5.49 Å", "energy_meV_per_magnetic_atom": 20}, {"order": "spins opposed in all of the Gd–Gd pairs at 3.82 Å, all at 4.51 Å and half at 5.49 Å", "energy_meV_per_magnetic_atom": 32}]}, "structure": {"cell": {"a": 4.509, "b": 10.041, "c": 6.731}, "sites": [["Gd", "4c", 0, 0.0894, 0.25], ["Au", "4c", 0, 0.794, 0.25], ["Zn", "8f", 0, 0.378, 0.0602]], "relaxed_in": "r²SCAN", "starting_structure": "a calculated one from the Alexandria database"}, "ground_state": {"method": "r²SCAN", "program": "dft", "energy_above_hull_meV_per_atom": 9}, "notes_on_the_results": {"notes": ["By their coarse meshes of k-points, the list's energies can be several meV off.", "This is the lowest state found from ten collinear starts. The list's distances and energies, per Gd, are from rougher runs with fewer k-points, on the structure relaxed from parallel spins. With the two compared states relaxed and with the full k-points, the best other state of short period lies 20 meV per Gd higher. An order that turns over less often, as with two layers up and two down, or unevenly, as with one spin in four, lies closer to parallel spins, at +16.2 meV per Gd with the full k-points, but isn't counted as the best other state. The list leaves out further states, from +20 up."]}}